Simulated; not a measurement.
{"formula": "BaO", "space_group": "P6_3/mmc", "property": "dielectric response", "method": {"name": "r²SCAN perturbation theory for the field, and r²SCAN+rVV10 finite displacements for the vibrations, at 0 K", "program": "dft", "known_error": "In our tests against measurements, in r²SCAN, electronic permittivities of main-group and closed-shell compounds were typically 4% too high (65 crystals), and static ones under 20 were 4% off (85, mostly measured at room temperature)."}, "notes": ["The indices and the reflectance, at normal incidence, hold well below the gap and above the vibrations, and the polarisability is by Clausius and Mossotti's relation. A single permittivity is a mean over directions, and the single index and the reflectance follow from the mean electronic permittivity. The principal indices are listed lowest first, and the birefringence is their spread.", "Tensors have x along a and y in the plane of a and b, and a Born tensor is that of the atom at its site's listed position, with a row for each direction of the field.", "The listed frequencies are harmonic, at Γ and transverse, with each degenerate set given once. Stability away from Γ wasn't calculated.", "The remaining notes are on the crystal's structure and ground state.", "A crystal with this formula and space group has been made, but this one began from another, predicted structure, and needn't have the same arrangement of atoms.", "The gap in r²SCAN+rVV10 is typically 20 to 30% too narrow, by our tests."], "structure": {"cell": {"a": 4.519, "c": 5.553}, "sites": [["Ba", "2c", "1/3", "2/3", 0.25], ["O", "2d", "1/3", "2/3", 0.75]], "relaxed_in": "r²SCAN+rVV10", "starting_structure": "a calculated one from the Alexandria database"}, "values": {"static_permittivity": 17.9, "electronic_permittivity": 3.45, "ionic_permittivity": 14.4, "refractive_index": 1.86, "principal_refractive_indices": [1.847, 1.865, 1.865], "birefringence": 0.018, "reflectance_below_the_gap": 0.09, "electronic_polarisability_Å3_per_formula_unit": 5.27, "static_permittivity_tensor": [[9.58, 0, 0], [0, 9.58, 0], [0, 0, 34.5]], "electronic_permittivity_tensor": [[3.48, 0, 0], [0, 3.48, 0], [0, 0, 3.41]], "born_charges_e": [{"site": "Ba", "mean": 2.48, "tensor": [[2.42, 0, 0], [0, 2.42, 0], [0, 0, 2.59]]}, {"site": "O", "mean": -2.48, "tensor": [[-2.42, 0, 0], [0, -2.42, 0], [0, 0, -2.59]]}], "infrared_active_frequencies_cm-1": [123, 259], "permittivity_that_each_adds": [10.4, 4.07], "other_optical_frequencies_cm-1": [76, 134, 165, 248], "highest_polar_longitudinal_frequency_cm-1": 431}, "measured": ["Measured on BaO (Fm-3m): electronic permittivity 3.9 (square of refractive index).", "Measured on BaO (rock-salt, Fm-3m): electronic permittivity 3.8.", "Measured on BaO (Fm-3m): highest zone-centre phonon 146 cm⁻¹ (infrared TO mode).", "Measured on BaO (Fm-3m): refractive index 1.98 (at 589 nm, made by fusion).", "Measured on BaO (Fm-3m): refractive index 1.9 (300 K, over 400-700 nm).", "Measured on BaO (rock-salt, Fm-3m): refractive index 1.98 (at 589 nm).", "Measured on BaO (Fm-3m): static permittivity 34 (dielectric measurement up to radio frequencies).", "Measured on BaO (Fm-3m): static permittivity 34 (at 248 and 333 K, 600 MHz).", "Measured on BaO (rocksalt, Fm-3m): static permittivity 34.", "Measured on BaO (cubic, Fm-3m): zone-centre LO phonon 425 cm⁻¹."], "ground_state": {"method": "r²SCAN+rVV10", "program": "dft", "energy_above_hull_meV_per_atom": 69, "magnetic_order": "none"}, "notes_on_the_results": {"notes": ["Of the 14.4 that the ions add to the mean permittivity, 10.4 comes from the vibration at 123 cm⁻¹ (kinetic energy 90% O and 10% Ba) and 4.07 from that at 259 cm⁻¹ (90% O and 10% Ba). The polar vibrations' mean frequency, weighted by what each adds and taken over inverse squares, is 139 cm⁻¹.", "The lowest optical vibration's kinetic energy is 90% Ba and 10% O, and the highest one's 90% O and 10% Ba.", "The structure's symmetry forbids piezoelectricity.", "The remaining notes are on the crystal's structure and ground state.", "The crystal lies 69 meV per atom above another structure of this formula, a measured one (COD 9008599) in space group Fm-3m."]}, "run_times": {"this_property": ["r²SCAN+rVV10 finite-difference Γ-point phonons with their ground state (4 atoms, 180 k-points): 26 s on 4 vCPUs (Intel Xeon).", "r²SCAN DFPT permittivity and Born charges with their ground state (4 atoms, 180 k-points, further k-points of its own for the field's response): 14 s on 4 vCPUs (Intel Xeon).", "Together these used 2.7 vCPU-minutes."]}}